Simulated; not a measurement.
{"formula": "BaSc2S4", "space_group": "Cmcm", "property": "lattice thermal conductivity", "of": {"temperature_K": 600}, "method": {"name": "the phonons' Boltzmann equation with three-phonon, four-phonon and isotope scattering, and wave-like tunnelling between branches, on forces from r²SCAN", "program": "The DFT code, phono3py 4.13 and FourPhonon 1.3, with our own scripts for the force constants", "known_error": "In our test of r²SCAN near 300 K on 7 crystals with such strongly damped phonons, it was typically a factor of 1.4 from the measured value, and mostly too low."}, "notes": ["The crystal is taken as perfectly ordered, and any mixing of its elements on one kind of site, as in a solid solution, would usually lower the conductivity, and greatly if their masses differ widely.", "The conductivity is a mean over directions, for the perfect lattice as it is at 0 K, whether or not that survives to this temperature.", "The force constants were fitted to the forces in 100 randomly displaced supercells, with Born charges found by perturbation theory with r²SCAN.", "The strongest bonds set the cubic forces' share, which says little of a loosely held atom.", "The carriers' medians are weighted by the heat that each mode carries, and that of the free path needn't be the product of the other two. These medians follow whichever modes still carry the heat, so more scattering can raise them.", "Branches are counted from the lowest at each wavevector.", "The phonons' mesh has 650 wavevectors, and a listed mode's share of the heat is that of all its equivalent wavevectors together. The modes nearest Γ also stand for the longer waves that the mesh misses, so their shares, and those of the lowest frequencies, depend on the mesh.", "Tunnelling between branches is in the conductivity, and is left out of the shares of the heat and of the medians.", "An element's sites are numbered in the order in which the structure lists them.", "Wavevectors q are in the reciprocal axes of the conventional cell.", "The remaining notes are on the crystal's structure and ground state.", "The gap in r²SCAN is typically 20 to 30% too narrow, by our tests."], "caution": "Some of these results are doubtful; see the notes after them.", "values": {"conductivity_W_per_m_K": 1.6, "conductivity_by_axis_W_per_m_K": {"a": 1.9, "b": 1.1, "c": 1.6}, "isotopically_pure_conductivity_W_per_m_K": 1.6, "conductivity_in_100_nm_grains_W_per_m_K": 1.3, "conductivity_by_axis_within_one_100_nm_grain_W_per_m_K": {"a": 1.7, "b": 0.9, "c": 1.3}, "frequency_below_which_heat_is_carried_in_100_nm_grains_cm-1": {"50%": 73, "90%": 214}, "percent_of_heat_by_the_lowest_three_branches_in_100_nm_grains": 44, "lattice_thermal_diffusivity_mm2_per_s": 0.88, "isochoric_heat_capacity_MJ_per_m3_K": 1.77, "heat_carriers": {"median_free_path_nm": 8.0, "median_speed_km_per_s": 2.6, "median_lifetime_ps": 3.3, "percent_of_heat_capacity_that_carries_half_the_heat": 1.0}, "frequency_below_which_heat_is_carried_cm-1": {"50%": 56, "90%": 200}, "percent_of_heat_by_frequency_cm-1": {"0 to 50": 46, "50 to 100": 22, "100 to 150": 13, "150 to 200": 9, "200 to 250": 4, "250 to 300": 2, "over 300": 4}, "percent_of_heat_by_branch": {"1": 20, "2": 14, "3": 19, "4": 3, "5": 6, "6": 4, "7 to 42": 34}, "modes_that_carry_the_most_heat": [{"branch": 3, "at": "q = (0, 1/5, 0)", "equivalent_wavevectors": 2, "frequency_cm-1": 28, "speed_km_per_s": 5.2, "lifetime_ps": 28, "percent_of_heat": 4.1}, {"branch": 3, "at": "q = (0, 0, 1/5)", "equivalent_wavevectors": 2, "frequency_cm-1": 28, "speed_km_per_s": 5.5, "lifetime_ps": 20, "percent_of_heat": 3.0}, {"branch": 3, "at": "q = (0, 1/5, 1/5)", "equivalent_wavevectors": 4, "frequency_cm-1": 41, "speed_km_per_s": 5.2, "lifetime_ps": 9.8, "percent_of_heat": 2.5}, {"branch": 1, "at": "q = (1/13, 1/5, 0)", "equivalent_wavevectors": 4, "frequency_cm-1": 26, "speed_km_per_s": 3.0, "lifetime_ps": 23, "percent_of_heat": 2.2}, {"branch": 3, "at": "q = (1/13, 0, 1/5)", "equivalent_wavevectors": 4, "frequency_cm-1": 48, "speed_km_per_s": 5.4, "lifetime_ps": 6.8, "percent_of_heat": 2.2}, {"branch": 2, "at": "q = (0, 0, 1/5)", "equivalent_wavevectors": 2, "frequency_cm-1": 17, "speed_km_per_s": 3.3, "lifetime_ps": 37, "percent_of_heat": 2.1}, {"branch": 3, "at": "q = (1/13, 0, 0)", "equivalent_wavevectors": 2, "frequency_cm-1": 39, "speed_km_per_s": 5.6, "lifetime_ps": 9.2, "percent_of_heat": 2.1}, {"branch": 1, "at": "q = (0, 1/5, 1/5)", "equivalent_wavevectors": 4, "frequency_cm-1": 20, "speed_km_per_s": 2.5, "lifetime_ps": 33, "percent_of_heat": 1.9}], "heat_capacity_weighted_anharmonic_linewidth_percent_of_frequency": 4.6, "cubic_forces_at_classical_thermal_displacements_percent_of_harmonic": 25, "four_phonon_percent_of_heat_carrying_phonons_scattering": 13, "tunnelling_percent_of_conductivity": 20}, "structure": {"cell": {"a": 3.881, "b": 12.588, "c": 13.099}, "sites": [["Ba", "4c", 0, 0.1087, 0.25], ["Sc", "8f", 0, 0.3642, 0.0658], ["S", "4a", 0, 0, 0], ["S", "4c", 0, 0.4208, 0.25], ["S", "8f", 0, 0.2649, 0.6053]], "relaxed_in": "r²SCAN", "starting_structure": "a calculated one from the Alexandria database"}, "ground_state": {"method": "r²SCAN", "program": "dft", "energy_above_hull_meV_per_atom": 37, "magnetic_order": "none"}, "notes_on_the_results": {"notes": ["The conductivity would be 13% higher without four-phonon scattering, and unchanged in the relaxation-time approximation.", "Our own correction for the longest sound waves, which phono3py's mesh samples poorly, gives 10% of the conductivity.", "The grains' walls are taken to scatter every phonon. The conductivity in grains includes 0.31 W/(m K) of tunnelling, which was calculated again with the walls' scattering added to the modes' widths. The values by axis within one grain include tunnelling.", "Tunnelling isn't calculated again for the mean values without four-phonon scattering and with one isotope of each element, but is held at 0.31 W/(m K).", "By the fitted force constants, the lowest optical mode at Γ is 65 cm⁻¹, with 49% of its kinetic energy on S (23% on S1 and 22% on S3), 32% on Sc and 19% on Ba; and the lowest mode of the waves that double the cell, at q = (0, 0, 1/2), is 38 cm⁻¹, moving the atoms mostly along b, with 42% of its kinetic energy on Ba, 34% on S (17% on S3) and 25% on Sc. Under 40 cm⁻¹ the fit can be off by tens of cm⁻¹, and can hide a weak instability. A mode can be low because its atoms are heavy, so these shares needn't show which atom is held most loosely.", "At 600 K its phonons are strongly damped. Heat then also shifts their frequencies, which is left out, and can change the value by a third or more.", "A separate calculation of its harmonic spectrum, by frozen waves, found no imaginary mode at its own wavevectors.", "The remaining notes are on the crystal's structure and ground state.", "The crystal lies 37 meV per atom above another structure of this formula, one built by analogy with a form of SrSc₂S₄, in space group Pnma."]}, "run_times": {"this_property": ["Drawing of randomly displaced supercells: 1 s on 4 vCPUs (Intel Xeon).", "r²SCAN single point, 104 runs: from 6 s (42 atoms, 2×2×2 k-mesh) to 52 s (70 atoms, 16 k-points) on 16 vCPUs, summing to 34 min.", "r²SCAN DFPT permittivity and Born charges with their ground state (14 atoms, 48 k-points, further k-points of its own for the field's response): 32 s on 16 vCPUs (Intel Xeon).", "phono3py and FourPhonon, phonon Boltzmann transport with three-phonon scattering and randomly sampled four-phonon processes, after a fit of force constants to given forces (14 atoms, 650 three-phonon q-points): 2.9 min on 16 vCPUs (AMD EPYC).", "Together these used 10 vCPU-hours."]}}